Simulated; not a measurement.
{"formula": "LaRhSi3", "space_group": "I4mm", "property": "electric field gradients and quadrupole couplings", "method": {"name": "r²SCAN", "program": "dft", "known_error": "In our tests on 74 crystals, 83 quadrupole couplings of various elements lay typically 10% from the measured ones, and within 25% four times in five, though small ones can be far off."}, "notes": ["The gradients are for atoms at rest. Vzz is the tensor's principal value of largest size. A coupling is the size of eQVzz/h, for the isotope's tabulated quadrupole moment Q (Stone, IAEA, INDC(NDS)-0833, 2021). A site's number counts its element's sites in the structure's order."], "caution": "Some of these results are doubtful; see the notes after them.", "values": {"sites": {"La": {"Vzz_1e21_V_per_m2": 3.05, "asymmetry": 0.0, "Vzz_axis": "along c (towards a neighbouring Rh)", "isotope": "139La", "quadrupole_coupling_size_MHz": 15.2, "highest_NQR_line_MHz": 3.26}, "Rh": {"Vzz_1e21_V_per_m2": -3.57, "asymmetry": 0.0}, "Si1": {"Vzz_1e21_V_per_m2": -3.01, "asymmetry": 0.0}, "Si2": {"Vzz_1e21_V_per_m2": 5.52, "asymmetry": 0.07}}}, "structure": {"cell": {"a": 4.272, "c": 9.867}, "sites": [["La", "2a", 0, 0, 0], ["Rh", "2a", 0, 0, 0.3456], ["Si", "2a", 0, 0, 0.5884], ["Si", "4b", 0, 0.5, 0.2383]], "relaxed_in": "r²SCAN", "starting_structure": "a calculated one from the Materials Project"}, "ground_state": {"method": "r²SCAN", "program": "dft", "energy_above_hull_meV_per_atom": 0, "magnetic_order": "none"}, "notes_on_the_results": {"notes": ["At Rh, Si1 and Si2, a coarser mesh of k-points may change the gradient by up to a quarter, or by 0.04 × 10²¹ V/m² where it is small."]}, "run_times": {"this_property": ["r²SCAN single point with electric field gradients, 2 runs (5 atoms): 16 s (2,025 k-points) and 29 s (4,500 k-points) on 4 vCPUs (Intel Xeon)."]}}